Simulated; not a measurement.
{"subject": "Segregation of Sb in place of Si to the metastable form of the coincidence interface of Si-terminated NiSi2(111) with O-terminated α-quartz SiO2(0001)", "series": ["Guests in place of Si at the metastable form of the coincidence interface of Si-terminated NiSi2(111) with O-terminated α-quartz SiO2(0001), in which the guest changes", "Sb in place of Si at the interfaces of NiSi2 (fluorite), in which the other material or the faces that meet changes"], "method": "Plane-wave PAW r²SCAN, at a cutoff of 540 eV, with no spin–orbit coupling, zero-point energy or entropy. The periodic cell has 179 sites and one guest for every 0.88 nm² of the interface, 10.1 Å from its images. Its size is fixed, and its second interface, whose atoms are held, is 16.7 Å away across the NiSi2. The learned potential PET-MAD proposed forms at the interface from 76 starts. r²SCAN relaxed 7 of those forms, mostly the likeliest to be lowest. The perfect crystal, in a cell of 96 sites, was searched likewise. Throughout, the perfect crystal included, the guest replaces one Si atom. It may prefer another sort of site, which isn't compared here. A guest beside a vacancy wasn't tried, and a large one may lie lower there. Nor was it tried on the sites of the SiO2 or inside that, where it may lie lower. Relaxations ran to 0.015 eV/Å, looser than the program's default, on 4 k-points with a Gaussian smearing of 0.25 eV. Each energy is a single point on 24 k-points, at a smearing of 0.15 eV, with a search for lower electronic states, extrapolated to no smearing. In those the program solves a few k-points and interpolates to the rest, which isn't its default, and the search's trials take a coarser mesh. The other cells' meshes are about as dense. The other methods are such single points on r²SCAN's lowest structures, scaled to their own volume of NiSi2: PBEsol (510 eV, lengths × 1.0007) and RPBE (510 eV, lengths × 1.0174). Neighbours are an element's atoms up to 1.25 times as far as its nearest. A segregation energy is a form's energy less that of the guest's lowest form in the perfect crystal, so a negative one means that the interface binds it. Whether the guest would dissolve or precipitate isn't tested.", "known_errors": "In our tests on 6 cases at interfaces, twice the area moved the lowest segregation energy by 0.04 eV on average (8% of the mean size, and at most 0.11 eV), and the change in the work of separation by 0.07 eV on average (8% of the mean size, and at most 0.18 eV). Harder searches on other potentials found a form over 0.05 eV lower, in the bulk or at the interface, in none of 20 random cases, and on the faces in 4 of 20. None of those tests had a compound wire or SiO2. ", "lab_check": "Too few measurements could be compared to pass or fail our segregation energies at interfaces. Against the only one, a loosely measured enthalpy at Al's interface with Al₂O₃, r²SCAN bound the guest too weakly, by 57% of the measured size.", "clean_interface": {"method": "r²SCAN", "surface_cells_of_wire_and_partner": [7, 4], "angle_between_their_shortest_lattice_vectors_deg": 19.1, "wire_strain_percent": 0, "partner_principal_strains_percent": [2.4, 2.4], "wire_thickness_A": 16.7, "partner_thickness_A": 10.9, "wire_atoms_in_a_full_layer": 21, "wire_atoms_added_at_the_interface": 6, "wires_outer_layers": [{"atoms": 27, "spacing_from_the_partners_first_layer_A": 3.19}], "pairs_across_the_interface": {"Ni-O": {"shortest_A": 3.21}, "Ni-Si": {"shortest_A": 3.96}, "Si-O": {"shortest_A": 1.61, "within_2.12_A": {"pairs_per_nm2": 9.1, "mean_A": 1.64}}, "Si-Si": {"shortest_A": 3.0}}, "a_layer_of_the_wire": "It has 3 planes, over which its values are means. The outermost plane is 1.78 Å from the partner's first layer.", "work_of_separation_J_m2": 5.47, "parted_face": "The faces keep the interface's own arrangement or number of atoms, so they aren't both perfect.", "work_of_adhesion_against_a_perfect_face_J_m2": 4.78, "work_of_parting_one_layer_within_the_wire_J_m2": 2.41, "bonds_that_the_partners_bare_face_formed_A": {"O-O": [1.45, 1.45]}, "partner": "Every layer of it has distorted, by 0.23 to 0.83 Å.", "found_by": "learned potentials' searches over translations and the number of the wire's formula units, with the lowest forms relaxed in r²SCAN. The orientation and termination were chosen, and the interface was kept sharp.", "antisites": "The clean interface already has Ni on a site of the crystal's Si (2.4 Å from the plane). Sites here are named by their atoms in the clean cell. So a guest or vacancy in such an atom's place is really on the other sublattice, and its binding includes that antisite's removal, while the other element in its place restores the crystal's order."}, "doubts": ["Some of these results are doubtful; see the notes after them."], "in_the_perfect_crystal": [{"form": "in place of Si", "r²SCAN": {"site_without_the_guest": {"neighbours": "4 Ni at a mean 2.33 Å and 6 Si at a mean 2.69 Å", "Voronoi_volume_A3": 14.0}, "guest_to_neighbours_A": {"Ni": [2.46, 2.46, 2.46, 2.46], "Si": [2.79, 2.79, 2.79, 2.79, 2.79, 2.79]}, "guest_Voronoi_volume_A3": 16.0, "largest_move_of_the_host_A": 0.13, "guest_Bader_charge_e": 0.29}}], "at_the_interface": [{"form": "in place of Si, 2.1 Å from the plane (the roomiest site)", "such_places_per_nm2": 1.14, "r²SCAN": {"site_without_the_guest": {"neighbours": "3 Ni at a mean 2.31 Å and 3 Si at a mean 2.60 Å", "Voronoi_volume_A3": 22.1}, "guest_off_that_site_A": 0.55, "guest_to_neighbours_A": {"Ni": [2.53, 2.57, 2.63], "Si": [2.86, 2.94, 2.96], "O": [3.3, 3.52, 4.09]}, "guest_Voronoi_volume_A3": 25.0, "largest_move_of_the_host_A": 0.11, "guest_Bader_charge_e": 0.25, "segregation_energy_eV": -2.55}}, {"form": "in place of Si, 2.1 Å from the plane", "such_places_per_nm2": 1.14, "r²SCAN": {"site_without_the_guest": {"neighbours": "3 Ni at a mean 2.35 Å, 4 Si at a mean 2.58 Å and 2 O at a mean 3.41 Å", "Voronoi_volume_A3": 18.1}, "guest_off_that_site_A": 0.41, "guest_to_neighbours_A": {"Ni": [2.51, 2.52, 2.57], "Si": [2.57, 2.88, 2.9, 3.0], "O": [3.23, 3.61, 3.73]}, "guest_Voronoi_volume_A3": 21.9, "largest_move_of_the_host_A": 0.56, "guest_Bader_charge_e": 0.09, "segregation_energy_eV": -1.64}}, {"form": "in place of Si, 2.2 Å from the plane", "such_places_per_nm2": 1.14, "r²SCAN": {"site_without_the_guest": {"neighbours": "3 Ni at a mean 2.30 Å and 4 Si at a mean 2.58 Å", "Voronoi_volume_A3": 16.5}, "guest_off_that_site_A": 0.5, "guest_to_neighbours_A": {"Ni": [2.48, 2.48, 2.62], "Si": [2.58, 2.84, 2.98, 3.05], "O": [3.05, 3.45, 3.6]}, "guest_Voronoi_volume_A3": 19.2, "largest_move_of_the_host_A": 0.29, "guest_Bader_charge_e": 0.27, "segregation_energy_eV": -1.57}}, {"form": "in place of Si, 2.1 Å from the plane", "such_places_per_nm2": 1.14, "r²SCAN": {"site_without_the_guest": {"neighbours": "4 Ni at a mean 2.29 Å and 4 Si at a mean 2.74 Å", "Voronoi_volume_A3": 16.0}, "guest_off_that_site_A": 0.58, "guest_to_neighbours_A": {"Ni": [2.48, 2.53, 2.53, 2.66], "Si": [2.83, 2.92, 2.95, 3.18, 3.44, 3.49], "O": [3.1, 3.15, 3.86]}, "guest_Voronoi_volume_A3": 19.6, "largest_move_of_the_host_A": 0.25, "guest_Bader_charge_e": 0.34, "segregation_energy_eV": -1.52}}, {"form": "in place of Si, 0.7 Å from the plane", "such_places_per_nm2": 1.14, "r²SCAN": {"site_without_the_guest": {"neighbours": "4 Si at a mean 2.40 Å, 1 Ni at a mean 2.40 Å and 7 O at a mean 3.43 Å", "Voronoi_volume_A3": 17.0}, "guest_to_neighbours_A": {"Ni": [2.59], "Si": [2.59, 2.6, 2.62, 2.67], "O": [3.15, 3.2, 3.25, 3.4, 3.59, 3.6, 3.68, 3.81]}, "guest_Voronoi_volume_A3": 20.2, "largest_move_of_the_host_A": 0.36, "guest_Bader_charge_e": -0.21, "segregation_energy_eV": -1.49}}, {"form": "in place of Si, 2.0 Å from the plane", "such_places_per_nm2": 1.14, "r²SCAN": {"site_without_the_guest": {"neighbours": "4 Ni at a mean 2.35 Å and 4 Si at a mean 2.66 Å", "Voronoi_volume_A3": 15.6}, "guest_off_that_site_A": 0.34, "guest_to_neighbours_A": {"Ni": [2.49, 2.51, 2.57, 2.57], "Si": [2.61, 2.85, 3.0, 3.07, 3.17], "O": [3.24, 3.42]}, "guest_Voronoi_volume_A3": 18.6, "largest_move_of_the_host_A": 0.32, "guest_Bader_charge_e": 0.18, "segregation_energy_eV": -1.26}}, {"form": "off its site, on the plane, with one Si site (the tightest) left empty 1.7 Å away", "such_places_per_nm2": 1.14, "r²SCAN": {"site_without_the_guest": {"neighbours": "2 O at a mean 1.62 Å and 1 Ni at a mean 2.13 Å", "Voronoi_volume_A3": 13.0}, "guest_off_that_site_A": 1.68, "guest_to_neighbours_A": {"O": [2.0, 2.16], "Si": [2.67, 3.05, 3.32], "Ni": [2.73, 3.11]}, "guest_Voronoi_volume_A3": 19.2, "largest_move_of_the_host_A": 0.99, "guest_Bader_charge_e": 1.25, "segregation_energy_eV": 0.15}}], "lowest_form": {"segregation_energy_eV": {"r²SCAN": -2.55, "PBEsol": -2.25, "RPBE": -1.99}, "agreement": "The methods agree on the sign. In r²SCAN, PBEsol and RPBE the interface binds the guest. They span 0.56 eV, or 22% of the largest."}, "cohesion": {"method": "The cell is parted between its two materials by 13 Å of vacuum, with a dipole correction, and relaxed. The change in the work of separation is the guest's energy on the faces less that in its lowest form at the interface (Rice and Wang's measure), so a positive one strengthens it and a negative one embrittles it. This is ideal brittle parting, with no plasticity, and it matters only as far as the guest gathers there. r²SCAN relaxed 9 of the potential's forms on the faces. The two materials stay joined at the cell's second interface.", "lab_check": "This sort missed its lab check, of the sign of a guest's effect on adhesion. With the guest in the lowest form that counted on either face, r²SCAN (in some cases r²SCAN+rVV10) had the right sign in 12 of 13 cases where it lowers a measured adhesion, and in 6 of 11 where it raises one (3 of 11 before we found values on oxides' faces unsound, and stopped counting them). With the guest kept on the wire's face those were 9 of 13 and 9 of 11. Most of the measurements are loose, and a bare face can be far more reactive than a real one.", "doubts": ["The bare oxygen-rich face is far more reactive than a real one, and the lowest way of pairing its oxygens wasn't searched for.", "Some of these results are doubtful; see the notes after them."], "with_the_guest_on_the_face_of_the_wire": {"form": "in place of Si, 0.2 Å beyond the outermost plane of the face of NiSi2", "r²SCAN": {"site_without_the_guest": {"neighbours": "2 Ni at a mean 2.40 Å and 3 Si at a mean 2.56 Å"}, "guest_off_that_site_A": 0.34, "guest_to_neighbours_A": {"Ni": [2.55, 2.69], "Si": [2.71, 2.75, 3.19]}, "largest_move_of_the_host_A": 0.62, "guest_Bader_charge_e": 0.1, "change_in_work_function_eV": -0.27, "segregation_energy_eV": -3.19}, "change_in_work_of_separation_eV_per_guest": {"r²SCAN": -0.64, "PBEsol": -0.62, "RPBE": -0.71}, "at_this_coverage": {"r²SCAN": {"J_m2": -0.12, "percent_of_the_clean_work": -2.1}}, "agreement": "The methods agree on the sign. In r²SCAN, PBEsol and RPBE it lowers the work of this parting, which may not be the easiest. They span 0.09 eV, or 13% of the largest."}, "with_the_guest_on_the_face_of_the_other_material": "No value is given. That parting may be the easier one.", "notes_on_the_results": {"doubts": ["In r²SCAN, PBEsol and RPBE, on the faces, the cell without the guest is magnetic, and the guest can change its moments.", "The clean NiSi2 parts more easily within itself, so this isn't where the joint would break, and its own atoms may also gain by staying on the other face.", "So its faces are metastable, and the value of a guest that disturbs them is unsure by up to about 1.2 eV."]}}, "structure": {"about": "The lowest form at the interface, relaxed in r²SCAN, in Å, from the guest outwards. The interface is normal to z.", "cell": [[9.52, 3.298, 0.0], [-7.616, 6.596, 0.0], [-0.165, -0.34, 27.524]], "atoms": "Sb 0.00 0.00 0.00; Ni 1.96 0.90 -1.32; Ni -1.90 1.08 -1.35; Ni -0.04 -2.31 -1.25; Si 0.09 2.16 -1.88; Si -1.90 -1.12 -1.95; Si 1.84 -1.22 -1.98; O -1.39 -1.84 2.36; O -2.51 0.65 2.38; Si -0.36 -3.02 1.93; Ni 1.81 3.25 -0.76; Si -1.95 3.24 -0.58; Si 1.88 -3.34 -0.43; Si -3.87 0.09 -0.46; Si 3.89 -0.04 -0.48; Si -2.04 -3.31 -0.53; Si -2.11 -0.66 3.25; Si 1.35 3.48 1.37; O 2.27 2.48 2.32; Si 1.87 1.00 -3.55; O -0.08 3.51 2.22; Si -0.05 -2.28 -3.52; Si -1.92 1.03 -3.58; O 0.93 -2.90 2.90; O 1.32 0.61 3.98; Si -3.81 1.29 1.60; Ni -0.21 -4.38 0.30; O 3.49 0.10 2.72; Si 2.64 1.31 3.38; Ni -3.81 -2.13 -1.25; O -1.13 -0.21 4.43; Ni 3.76 -2.28 -1.37; Ni -0.18 4.44 -1.33; Si 3.72 2.23 -1.78; Si 4.36 -0.83 1.72; Si -3.81 2.12 -2.04; Ni -0.02 2.13 -4.35; Ni 1.84 -1.20 -4.38; Ni -1.93 -1.17 -4.36; Si -0.10 -4.51 -2.06; Si 3.87 -2.99 0.93; Si -0.04 -0.07 -5.11; Si 0.29 0.11 5.11; O -3.48 -1.26 3.84; Si -0.06 4.33 -3.57; Si -3.85 -2.22 -3.51; Si 3.75 -2.27 -3.61; O -1.86 3.60 4.18; O -5.05 1.41 2.69; Ni -5.73 1.18 -1.35; Si 5.61 -1.07 -1.98; O 0.79 -1.24 5.87; O 3.10 -3.10 4.21; O 3.52 1.93 4.59; Ni 3.77 2.14 -4.30; Ni -3.85 2.12 -4.39; Ni -0.07 -4.45 -4.41; Si 1.87 3.23 -5.07; Si 3.74 -0.04 -5.08; O 0.09 1.30 6.17; Si -1.94 3.23 -5.08; Si -3.84 -0.08 -5.09; O 5.85 -1.00 2.42; Si -1.97 -3.35 -5.11; Si 1.85 -3.38 -5.14; Si -5.78 1.05 -3.58; Si -4.48 -1.14 5.11; Si -0.04 2.12 -6.66; Si 1.85 -1.19 -6.69; Si -1.95 -1.17 -6.67; Si -0.54 -4.74 5.27; O 1.13 3.75 6.00; O -0.63 -3.48 6.26; Ni 5.65 -1.13 -4.35; Si -5.70 2.59 3.61; O -4.37 0.30 5.82; Si 0.03 -2.18 6.97; Si 4.42 -2.87 5.11; O 4.44 -1.38 5.72; Ni -0.05 -0.07 -7.46; Si 0.64 2.57 6.99; O -3.27 2.64 6.30; O -4.04 -2.28 6.15; Si 6.73 -2.10 3.23; O -1.17 -1.34 7.61; Si 3.76 2.14 -6.63; Si -3.86 2.13 -6.68; Si -0.06 -4.45 -6.70; Si -3.95 1.34 6.99; Ni 1.87 3.24 -7.40; Ni 3.74 -0.06 -7.41; Ni -1.94 3.24 -7.40; O -6.65 1.83 4.66; Ni -3.86 -0.07 -7.43; O 1.91 2.12 7.88; Ni -1.97 -3.35 -7.46; Ni 1.86 -3.38 -7.48; O -2.81 0.72 7.92; O -0.62 3.12 7.83; Si 4.94 -0.33 6.85; Si 1.85 1.05 -8.20; Si -1.96 1.04 -8.20; Si -0.06 -2.28 -8.24; O 3.65 0.04 7.73; O 1.09 -2.65 8.10; Si 5.66 -1.15 -6.66; Si -1.93 -0.39 8.66; O 7.86 -1.28 4.10; Si 2.81 1.03 8.68; Si -0.04 4.33 -8.18; Si 3.77 -2.26 -8.19; Si -3.88 -2.26 -8.22; O -0.83 0.42 9.54; O -5.25 1.70 7.89; O 1.81 0.04 9.49; Si -0.06 -0.07 -9.80; Si 1.64 -3.91 8.96; O 6.17 -0.96 7.71; O -2.94 -1.33 9.49; Si -5.76 1.01 -8.24; Si 0.53 0.40 10.41; Si 1.85 3.23 -9.75; Si -1.94 3.23 -9.75; Si 3.75 -0.05 -9.76; O 3.87 1.90 9.56; Si -3.86 -0.07 -9.78; Si -1.97 -3.35 -9.80; Si 1.87 -3.39 -9.81; Ni 1.84 1.06 -10.48; Ni -1.96 1.05 -10.50; O 4.91 -2.55 9.24; Ni -0.04 -2.30 -10.56; Si 6.39 -2.25 8.68; O 2.67 -3.47 10.11; O 0.94 1.84 11.01; Ni -0.05 4.33 -10.47; Si -4.26 -1.44 10.40; Ni 3.80 -2.26 -10.48; Si 1.89 -1.13 -11.23; Si -1.97 -1.15 -11.30; Si -0.06 2.15 -11.34; O 0.25 -0.64 11.62; Si 4.04 -2.76 10.59; Si -0.84 -4.83 10.75; Ni 5.63 1.05 -10.52; O 3.60 -1.41 11.38; Ni -5.77 0.98 -10.56; Si -3.87 2.14 -11.27; O -1.40 -3.54 11.57; O -2.64 2.90 11.54; Si -0.06 -4.52 -11.35; O -4.21 -0.22 11.48; Si 3.71 2.09 -11.47; O -7.23 2.01 9.73; O 5.32 0.44 11.18; O 7.41 -2.03 9.89; O 1.53 4.05 11.97; Si 5.69 -1.15 -11.35; Si 1.45 2.43 12.47; Si 1.79 1.00 -12.90; Si 4.35 -0.27 12.33; Si -0.12 -2.28 -12.95; Si -1.98 1.08 -12.97; Si -0.23 -0.43 13.20; Ni 1.80 -1.20 -13.41; Si -0.05 4.34 -12.88; Si -2.18 2.93 13.12; Si 3.80 -2.22 -12.91; Ni -2.01 -1.11 -13.53; Si -2.08 -3.55 13.09; Si -4.08 -0.38 13.12; Ni -0.09 2.18 -13.58; Si 1.72 -3.67 13.34; Si 5.61 1.08 -12.92; Ni -3.91 2.11 -13.47; Ni 3.47 1.64 13.71; Si -5.81 0.90 -12.98; Ni -0.05 -4.48 -13.58; Ni 5.73 -1.10 -13.61"}, "notes_on_the_results": {"doubts": ["The clean interface is only metastable. "]}, "run_times": ["relaxations with the learned potential PET-MAD, which propose the guest's sites, 3 runs (96 to 179 atoms): 75 to 1,280 s each on 16 vCPUs (AMD EPYC, Intel Xeon).", "r²SCAN relaxation, 13 runs (96 to 179 atoms): 122 to 1,720 s each on 8 vCPUs (AMD EPYC, Intel Xeon).", "r²SCAN single point, with a search for lower electronic states, in the DFT code, 2 runs (96 atoms): 524 to 754 s each on 8 vCPUs (AMD EPYC).", "PBEsol stresses of the perfect crystal, for its lattice, in the DFT code (3 atoms): 6 s on 16 vCPUs (AMD EPYC).", "PBEsol single point, with a search for lower electronic states, in the DFT code, 2 runs (96 atoms): 288 to 307 s each on 8 vCPUs (Intel Xeon).", "RPBE stresses of the perfect crystal, for its lattice, in the DFT code (3 atoms): 6 s on 16 vCPUs (AMD EPYC).", "RPBE single point, with a search for lower electronic states, in the DFT code, 2 runs (96 atoms): 368 to 797 s each on 8 vCPUs (Intel Xeon).", "r²SCAN single point, with a search for lower electronic states, in the DFT code (179 atoms): 811 s on 16 vCPUs (AMD EPYC).", "r²SCAN single point, with a search for lower electronic states, in the DFT code, 11 runs (179 atoms): 44 to 135 s each on one H100.", "PBEsol single point, with a search for lower electronic states, in the DFT code, 3 runs (179 atoms): 24 to 76 s each on one H100.", "PBEsol single point, with a search for lower electronic states, in the DFT code (179 atoms): 597 s on 16 vCPUs (Intel Xeon).", "RPBE single point, with a search for lower electronic states, in the DFT code, 3 runs (179 atoms): 30 to 92 s each on one H100.", "RPBE single point, with a search for lower electronic states, in the DFT code (179 atoms): 441 s on 16 vCPUs (AMD EPYC).", "r²SCAN relaxation, 6 runs (179 atoms): 508 to 2,090 s each on 16 vCPUs (AMD EPYC, Intel Xeon).", "r²SCAN relaxation, 12 runs (179 atoms): 31 to 65 s each on one H100.", "PBEsol single point, with a search for lower electronic states, in the DFT code (179 atoms): 77 s on one H200.", "RPBE single point, with a search for lower electronic states, in the DFT code (179 atoms): 77 s on one H200."]}